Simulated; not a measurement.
{"formula": "RbLiMoO4", "space_group": "Cc", "property": "point defect", "of": {"defect": "Ni on Li's site"}, "method": {"name": "HSE06 supercell at one k-point, with the atoms held where r²SCAN left them after a search in PBEsol, and corrected for its size", "program": "VASP 6.6.1, with our DFT code for the band gap and the permittivities, and pydefect 0.10.1 for the correction", "known_error": "Twelve levels of V to Ni in five semiconductors, none an oxide or halide, lay 0.2 eV too near the valence band on average and up to 0.75."}, "notes": ["Charges from +3 to −1 were calculated, in a supercell of 56 atoms whose images lie 11.2 Å apart. There, at one mean-value k-point, away from Γ, VASP relaxed 26 defect structures with PBEsol, and then, with r²SCAN, the best at each charge that the defect held. A relaxation stops, often at its first step in the second functional, once it is predicted to gain under 4 meV more in the first or 8 meV in the second, and that gain is counted. One that runs out of steps may have up to 50 meV left. The size correction (after Kumagai and Oba) uses a static permittivity of 4.9 to 5.7 by axis.", "VASP then ran HSE06 on four of the defect's structures and on the perfect cell, with the atoms held. Those are the states that were stable in r²SCAN or might become so, with any other spin that lay lowest in PBEsol but that neither of the two could hold, and the hybrid hasn't tested any other charge. The valence-band top is the perfect cell's highest level, moved by r²SCAN's step from its k-point to the true top, and the gap of 6.1 eV is HSE06's by our DFT code.", "Only the nearest neighbours are listed, so longer bonds may be left out.", "The remaining notes are on the crystal's structure and ground state.", "In a wide-gap oxide of Ti, V, Nb, Ta, Mo or W, the gap in r²SCAN is typically 0 to 15% below the measured edge of absorption, by our tests."], "caution": "Some of these results are doubtful; see the notes after them.", "structure": {"cell": {"a": 9.717, "b": 5.668, "c": 10.034, "beta": 111.07}, "sites": [["Rb", "4a", 0, 0.2187, 0], ["Li", "4a", 0.1194, 0.2407, 0.3708], ["Mo", "4a", 0.2444, 0.2499, 0.7468], ["O", "4a", 0.1152, 0.0594, 0.7783], ["O", "4a", 0.2022, 0.4546, 0.2739], ["O", "4a", 0.236, 0.2118, 0.5693], ["O", "4a", 0.4243, 0.1851, 0.8661]], "relaxed_in": "r²SCAN", "starting_structure": "a calculated one from the Materials Project"}, "values": {"host_band_gap_eV": 6.14, "stable_charges": [2, 1, 0, -1], "transition_levels": [{"charges": "+2/+1", "above_valence_band_eV": 0.57, "below_conduction_band_eV": 5.57}, {"charges": "+1/0", "above_valence_band_eV": 4.1, "below_conduction_band_eV": 2.03}, {"charges": "0/-1", "above_valence_band_eV": 5.79, "below_conduction_band_eV": 0.34}]}, "ground_state": {"method": "r²SCAN", "program": "our DFT code", "energy_above_hull_meV_per_atom": 0, "magnetic_order": "none"}, "notes_on_the_results": {"notes": ["As the Fermi level rises through the gap, the defect's charge goes from +2 to +1, then 0, then −1. (+2/+1) lies 0.57 eV above the valence-band top and 5.57 eV below the conduction-band bottom. (+1/0) lies 4.10 eV above the valence-band top and 2.03 eV below the conduction-band bottom. (0/−1) lies 5.79 eV above the valence-band top and 0.34 eV below the conduction-band bottom.", "Counting from the valence-band top, the study from r²SCAN's energies, in the same gap, has (+2/+1) at 0.92 eV; (+1/0) at 3.70 eV; (0/−1) at 5.27 eV.", "At a charge of +1, with two unpaired electrons and 89% of the atoms' spin on one Ni, it has 4 O at 1.90 Å, where Li had 4 O at 1.90 to 1.93 Å, and 2 O atoms have moved 0.8 to 0.9 Å off their sites. At a charge of +2, with three unpaired electrons and 72% of the atoms' spin on one Ni, it has 4 O at 1.82 Å, where Li had 4 O at 1.90 to 1.93 Å. At a charge of 0, with one unpaired electron and 93% of the atoms' spin on one Ni, it has 4 O at 1.93 Å, where Li had 4 O at 1.90 to 1.93 Å, and 2 O atoms have moved 0.9 Å off their sites. At a charge of −1, it has 3 O at 1.79 to 2.09 Å, where Li had 4 O at 1.90 to 1.93 Å (of which 1 O is now 2.87 Å away), and lies 0.9 Å off the site.", "At a charge of −1, HSE06 leaves a force of 0.8 eV/Å, net of any in the perfect cell, on an atom, so that state might gain up to some tenths of an eV by relaxing.", "At a charge of +3 at least one starting structure didn't settle, or rearranged the whole cell, and is left out. Where Ni has a partly filled d or f shell, its levels are less sure, since its structures and spins come from semilocal functionals, and a hybrid too can misplace such a shell.", "In the study in r²SCAN, the last electron at a charge of −1 is bound hardly more deeply, if at all, than one that traps itself in the perfect crystal, which gains 1.07 eV with its self-interaction avoided. So it may belong or pass to the host, and that charge may not be stable. In such a compound of Mo, HSE06's gap may be too wide as well as too narrow, and the levels' depths err with it."]}, "run_times": {"this_property": ["Our DFT code, r²SCAN single point (14 atoms, 32 k-points): 12 s on 4 vCPUs (Intel Xeon).", "Our DFT code, HSE06 single point with band energies (14 atoms, 24 k-points, bands at 2 k-points): 59 s on 16 vCPUs (Intel Xeon).", "Our DFT code, r²SCAN single point with band energies (14 atoms, 75 k-points, bands at 4 k-points): 20 s on 4 vCPUs (Intel Xeon).", "Our DFT code, r²SCAN DFPT Γ-point phonons, permittivity and Born charges with their ground state (14 atoms, 32 k-points, further k-points of its own for the field's response): 32 s on 16 vCPUs (AMD EPYC).", "pydefect, finite-size charge corrections, 30 runs: 2 to 4 s each on 4 vCPUs, summing to 65 s.", "Its runs, timed or not, include those on the perfect crystal, and the semilocal search for the defect's structures."]}}